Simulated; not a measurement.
{"formula": "BaNiP2O7", "space_group": "P-1", "property": "lattice thermal conductivity", "of": {"temperature_K": 300}, "method": {"name": "the phonons' Boltzmann equation with three-phonon, four-phonon and isotope scattering but none by spins, and wave-like tunnelling between branches, on forces from r²SCAN+U", "program": "The DFT code, phono3py 4.13 and FourPhonon 1.3, with our own scripts for the force constants", "known_error": "In our test of r²SCAN near 300 K on 44 crystals that are bonded in three dimensions, it lay typically 13% above single crystals' measured values and 50% above polycrystals', and one in ten was off by a factor of 2. None of those was a metal or a magnet, or held hydrogen."}, "notes": ["The crystal is taken as perfectly ordered, and any mixing of its elements on one kind of site, as in a solid solution, would usually lower the conductivity, and greatly if their masses differ widely.", "The conductivity is a mean over directions, for the perfect lattice as it is at 0 K, whether or not that survives to this temperature.", "The force constants were fitted to the forces in 70 randomly displaced supercells, with Born charges found by perturbation theory with PBEsol+U, on the crystal as relaxed in that, with a U of 6.2 eV on Ni.", "The forces are those of the antiferromagnetic state that was calculated, at 0 K. Heat that the spins carry is left out, and so is their scattering of phonons. That scattering would lower the lattice's part, above all where the spins are disordered. In our test at 300 K, MnF₂, MnO and MnTe, and NiO and Fe₂O₃ with a U, came out at 0.7 to 1.4 times their measured conductivities, but Cr₂O₃ at 3.4 times.", "The strongest bonds set the cubic forces' share, which says little of a loosely held atom.", "The carriers' medians are weighted by the heat that each mode carries, and that of the free path needn't be the product of the other two. These medians follow whichever modes still carry the heat, so more scattering can raise them.", "The carriers' speed along a direction is only its part that way, and the figures that name no direction are of the mean.", "Branches are counted from the lowest at each wavevector.", "The phonons' mesh has 315 wavevectors, and a listed mode's share of the heat is that of all its equivalent wavevectors together. The modes nearest Γ also stand for the longer waves that the mesh misses, so their shares, and those of the lowest frequencies, depend on the mesh.", "Tunnelling between branches is in the conductivity, and is left out of the shares of the heat and of the medians.", "An element's sites are numbered in the order in which the structure lists them.", "The heat capacity and the diffusivity too are the vibrations' alone.", "Wavevectors q are in the reciprocal axes of the conventional cell.", "The remaining notes are on the crystal's structure and ground state.", "In our tests on oxides of divalent Mn or Ni, the gap in r²SCAN with a U was mostly too narrow, by up to 1.8 eV.", "r²SCAN+U can choose the wrong magnetic order, or give one to a crystal that really has none."], "values": {"conductivity_W_per_m_K": 2.4, "conductivity_by_axis_W_per_m_K": {"a": 3.6, "b": 1.5, "c": 2.2}, "isotopically_pure_conductivity_W_per_m_K": 2.4, "conductivity_in_100_nm_grains_W_per_m_K": 1.8, "conductivity_by_axis_within_one_100_nm_grain_W_per_m_K": {"a": 2.7, "b": 1.1, "c": 1.6}, "frequency_below_which_heat_is_carried_in_100_nm_grains_cm-1": {"50%": 60, "90%": 207}, "percent_of_heat_by_the_lowest_three_branches_in_100_nm_grains": 61, "lattice_thermal_diffusivity_mm2_per_s": 1.1, "isochoric_heat_capacity_MJ_per_m3_K": 2.14, "heat_carriers": {"median_free_path_nm": 20, "median_speed_km_per_s": 2.6, "median_lifetime_ps": 7.3, "percent_of_heat_capacity_that_carries_half_the_heat": 0.64}, "heat_carriers_along_the_best_direction": {"median_speed_km_per_s": 1.9, "median_lifetime_ps": 5.8, "percent_of_heat_capacity_that_carries_half_the_heat": 0.65}, "heat_carriers_along_the_worst_direction": {"median_speed_km_per_s": 1.6, "median_lifetime_ps": 11, "percent_of_heat_capacity_that_carries_half_the_heat": 0.29}, "frequency_below_which_heat_is_carried_cm-1": {"50%": 50, "90%": 176}, "percent_of_heat_by_frequency_cm-1": {"0 to 50": 52, "50 to 100": 27, "100 to 150": 8, "150 to 200": 5, "200 to 250": 2, "250 to 300": 1, "over 300": 5}, "percent_of_heat_by_branch": {"1": 24, "2": 23, "3": 23, "4": 3, "5": 2, "6": 3, "7 to 66": 22}, "modes_that_carry_the_most_heat": [{"branch": 1, "at": "q = (1/9, 0, 0)", "equivalent_wavevectors": 2, "frequency_cm-1": 18, "speed_km_per_s": 2.7, "lifetime_ps": 95, "percent_of_heat": 4.8}, {"branch": 3, "at": "q = (1/9, −1/7, 0)", "equivalent_wavevectors": 2, "frequency_cm-1": 49, "speed_km_per_s": 5.4, "lifetime_ps": 17, "percent_of_heat": 3.4}, {"branch": 3, "at": "q = (1/9, 0, 0)", "equivalent_wavevectors": 2, "frequency_cm-1": 46, "speed_km_per_s": 5.7, "lifetime_ps": 15, "percent_of_heat": 3.3}, {"branch": 3, "at": "q = (0, 0, 1/5)", "equivalent_wavevectors": 2, "frequency_cm-1": 50, "speed_km_per_s": 5.0, "lifetime_ps": 14, "percent_of_heat": 3.2}, {"branch": 3, "at": "q = (0, 1/7, −1/5)", "equivalent_wavevectors": 2, "frequency_cm-1": 49, "speed_km_per_s": 5.2, "lifetime_ps": 12, "percent_of_heat": 2.8}, {"branch": 2, "at": "q = (0, 1/7, 0)", "equivalent_wavevectors": 2, "frequency_cm-1": 17, "speed_km_per_s": 2.6, "lifetime_ps": 57, "percent_of_heat": 2.6}, {"branch": 1, "at": "q = (0, 1/7, 0)", "equivalent_wavevectors": 2, "frequency_cm-1": 17, "speed_km_per_s": 2.7, "lifetime_ps": 54, "percent_of_heat": 2.5}, {"branch": 3, "at": "q = (0, 1/7, 0)", "equivalent_wavevectors": 2, "frequency_cm-1": 28, "speed_km_per_s": 4.2, "lifetime_ps": 17, "percent_of_heat": 1.9}], "heat_capacity_weighted_anharmonic_linewidth_percent_of_frequency": 2.0, "cubic_forces_at_classical_thermal_displacements_percent_of_harmonic": 13, "four_phonon_percent_of_heat_carrying_phonons_scattering": 14, "tunnelling_percent_of_conductivity": 9}, "structure": {"cell": {"a": 5.296, "b": 7.297, "c": 7.599, "alpha": 101.94, "beta": 91.8, "gamma": 95.33}, "sites": [["Ba", "2i", 0.1927, 0.2777, 0.4332], ["Ni", "2i", 0.1786, 0.1244, 0.9021], ["P", "2i", 0.2953, 0.6941, 0.9], ["P", "2i", 0.3128, 0.7706, 0.2843], ["O", "2i", 0.0902, 0.8923, 0.2979], ["O", "2i", 0.1077, 0.8483, 0.9108], ["O", "2i", 0.2093, 0.5266, 0.7554], ["O", "2i", 0.2748, 0.6286, 0.0898], ["O", "2i", 0.3028, 0.652, 0.4251], ["O", "2i", 0.4321, 0.2217, 0.1076], ["O", "2i", 0.4307, 0.114, 0.7088]], "relaxed_in": "r²SCAN+U (U = 2.4 eV on Ni)", "starting_structure": "a calculated one from the Materials Project"}, "ground_state": {"method": "r²SCAN+U", "program": "dft", "energy_above_hull_meV_per_atom": 0, "magnetic_order": "antiferromagnetic"}, "notes_on_the_results": {"notes": ["The conductivity would be 16% higher without four-phonon scattering, and 1% lower in the relaxation-time approximation.", "Our own correction for the longest sound waves, which phono3py's mesh samples poorly, gives 15% of the conductivity.", "The grains' walls are taken to scatter every phonon. The conductivity in grains includes 0.22 W/(m K) of tunnelling, which was calculated again with the walls' scattering added to the modes' widths. The values by axis within one grain include tunnelling.", "Tunnelling isn't calculated again for the mean values without four-phonon scattering and with one isotope of each element, but is held at 0.22 W/(m K).", "By the fitted force constants, the lowest optical mode at Γ is 68 cm⁻¹, moving the atoms mostly along a, with 67% of its kinetic energy on Ba and 16% on O; and the lowest mode of the waves that double the cell, at q = (0, 1/2, 0), is 39 cm⁻¹, with 37% of its kinetic energy on O (13% on O3), 28% on Ni, 18% on P (12% on P1) and 17% on Ba. Under 40 cm⁻¹ the fit can be off by tens of cm⁻¹, and can hide a weak instability. A mode can be low because its atoms are heavy, so these shares needn't show which atom is held most loosely.", "A separate calculation of its harmonic spectrum, by frozen waves, found no imaginary mode at its own wavevectors."]}, "run_times": {"this_property": ["Drawing of randomly displaced supercells: 6 s on 4 vCPUs (AMD EPYC).", "r²SCAN+U single point, 74 runs (spin-polarised): from 29 s (132 atoms, 2 k-points) to 2.7 min (220 atoms, 4 k-points) on 16 vCPUs, summing to 84 min.", "PBEsol+U single point, 2 runs (44 atoms, spin-polarised): 16 s (18 k-points) and 39 s (80 k-points) on 16 vCPUs (AMD EPYC).", "PBEsol+U relaxation (44 atoms, 18 k-points, spin-polarised, 7 steps): 40 s on 16 vCPUs (AMD EPYC).", "PBEsol+U single point with band energies, 2 runs (44 atoms, 80 k-points, spin-polarised): 58 s (bands at 23 k-points) and 77 s (bands at 76 k-points) on 16 vCPUs (AMD EPYC).", "PBEsol+U DFPT permittivity and Born charges with their ground state (44 atoms, 18 k-points, further k-points of its own for the field's response, spin-polarised): 2.0 min on 16 vCPUs (AMD EPYC).", "phono3py and FourPhonon, phonon Boltzmann transport with three-phonon scattering and randomly sampled four-phonon processes, after a fit of force constants to given forces (22 atoms, 315 three-phonon q-points): 15 min on 16 vCPUs (Intel Xeon).", "Together these used 28 vCPU-hours."]}}